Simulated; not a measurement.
{"formula": "Cu10Hg3Zn2Sn5S20", "space_group": "C2", "property": "electric field gradients and quadrupole couplings", "method": {"name": "r²SCAN", "program": "dft", "known_error": "These runs use's own PAW data, which differ from the ground state's."}, "notes": ["The gradients are for atoms at rest. Vzz is the tensor's principal value of largest size. A coupling is the size of eQVzz/h, for the isotope's tabulated quadrupole moment Q (Stone, IAEA, INDC(NDS)-0833, 2021). A site's number counts its element's sites in the structure's order.", "Spin–orbit coupling is left out, which can move the gradients at and beside Hg and Sn. In our tests it moved some heavy elements' by next to nothing, and Bi's in Bi₂Se₃ by over half.", "The remaining notes are on the crystal's structure and ground state.", "r²SCAN puts Cu's and Ag's filled d levels too high, so such a compound's gap is typically 0.6 to 1.1 eV too narrow, and can close."], "caution": "Some of these results are doubtful; see the notes after them.", "values": {"sites": {"Cu1": {"Vzz_1e21_V_per_m2": 0.73, "asymmetry": 0.92, "isotope": "63Cu", "quadrupole_coupling_size_MHz": 3.9, "highest_NQR_line_MHz": 2.21}, "Cu2": {"Vzz_1e21_V_per_m2": 1.1, "asymmetry": 0.94, "isotope": "63Cu", "quadrupole_coupling_size_MHz": 5.83, "highest_NQR_line_MHz": 3.32}, "Cu3": {"Vzz_1e21_V_per_m2": 0.58, "asymmetry": 0.74, "isotope": "63Cu", "quadrupole_coupling_size_MHz": 3.11, "highest_NQR_line_MHz": 1.69}, "Cu4": {"Vzz_1e21_V_per_m2": -0.52, "asymmetry": 0.94, "isotope": "63Cu", "quadrupole_coupling_size_MHz": 2.76, "highest_NQR_line_MHz": 1.57}, "Cu5": {"Vzz_1e21_V_per_m2": -1.3, "asymmetry": 0.72, "isotope": "63Cu", "quadrupole_coupling_size_MHz": 6.92, "highest_NQR_line_MHz": 3.74}, "Hg1": {"Vzz_1e21_V_per_m2": -2.95, "asymmetry": 1.0, "isotope": "201Hg", "quadrupole_coupling_size_MHz": 27.7, "highest_NQR_line_MHz": 16.0}, "Hg2": {"Vzz_1e21_V_per_m2": 2.94, "asymmetry": 0.62, "Vzz_axis": "at 54° to its shortest bond (to S)", "isotope": "201Hg", "quadrupole_coupling_size_MHz": 27.5, "highest_NQR_line_MHz": 14.6}, "Zn": {"Vzz_1e21_V_per_m2": -0.41, "asymmetry": 0.41, "isotope": "67Zn", "quadrupole_coupling_size_MHz": 1.2, "highest_NQR_line_MHz": 0.35}, "Sn1": {"Vzz_1e21_V_per_m2": -1.81, "asymmetry": 0.47}, "Sn2": {"Vzz_1e21_V_per_m2": -2.73, "asymmetry": 0.57}, "Sn3": {"Vzz_1e21_V_per_m2": -0.98, "asymmetry": 0.21}, "S1": {"Vzz_1e21_V_per_m2": 9.67, "asymmetry": 0.63, "isotope": "33S", "quadrupole_coupling_size_MHz": 16.2, "highest_NQR_line_MHz": 8.64}, "S2": {"Vzz_1e21_V_per_m2": 10.4, "asymmetry": 0.32, "isotope": "33S", "quadrupole_coupling_size_MHz": 17.4, "highest_NQR_line_MHz": 8.84}, "S3": {"Vzz_1e21_V_per_m2": 10.6, "asymmetry": 0.39, "isotope": "33S", "quadrupole_coupling_size_MHz": 17.8, "highest_NQR_line_MHz": 9.11}, "S4": {"Vzz_1e21_V_per_m2": 9.22, "asymmetry": 0.68, "isotope": "33S", "quadrupole_coupling_size_MHz": 15.5, "highest_NQR_line_MHz": 8.31}, "S5": {"Vzz_1e21_V_per_m2": 9.64, "asymmetry": 0.64, "isotope": "33S", "quadrupole_coupling_size_MHz": 16.2, "highest_NQR_line_MHz": 8.62}, "S6": {"Vzz_1e21_V_per_m2": 9.96, "asymmetry": 0.7, "isotope": "33S", "quadrupole_coupling_size_MHz": 16.7, "highest_NQR_line_MHz": 9.01}, "S7": {"Vzz_1e21_V_per_m2": 11.0, "asymmetry": 0.38, "isotope": "33S", "quadrupole_coupling_size_MHz": 18.5, "highest_NQR_line_MHz": 9.46}, "S8": {"Vzz_1e21_V_per_m2": 9.58, "asymmetry": 0.61, "isotope": "33S", "quadrupole_coupling_size_MHz": 16.1, "highest_NQR_line_MHz": 8.52}, "S9": {"Vzz_1e21_V_per_m2": 9.25, "asymmetry": 0.68, "isotope": "33S", "quadrupole_coupling_size_MHz": 15.5, "highest_NQR_line_MHz": 8.34}, "S10": {"Vzz_1e21_V_per_m2": 10.6, "asymmetry": 0.4, "isotope": "33S", "quadrupole_coupling_size_MHz": 17.8, "highest_NQR_line_MHz": 9.14}}}, "structure": {"cell": {"a": 12.218, "b": 5.508, "c": 24.617, "beta": 90.49}, "sites": [["Cu", "4c", -0.0058, 0, 0.2557], ["Cu", "4c", 0.105, 0.5008, 0.6449], ["Cu", "4c", 0.0957, 0.5053, 0.1529], ["Cu", "4c", 0.1979, 0.0042, 0.0504], ["Cu", "4c", 0.202, -0.0039, 0.5485], ["Hg", "2a", 0, 0.5002, 0], ["Hg", "4c", 0.2081, 0.5016, 0.7958], ["Zn", "4c", 0.0949, -0.0017, 0.4031], ["Sn", "2b", 0, 0.4981, 0.5], ["Sn", "4c", 0.1031, 0.0024, 0.8974], ["Sn", "4c", 0.1915, 0.5002, 0.3067], ["S", "4c", 0.0408, 0.7631, 0.8196], ["S", "4c", 0.0352, 0.7576, 0.3295], ["S", "4c", 0.0581, 0.2393, 0.5754], ["S", "4c", 0.0584, 0.2447, 0.0822], ["S", "4c", 0.1274, 0.2681, 0.2284], ["S", "4c", 0.1469, 0.2398, 0.7151], ["S", "4c", 0.1564, 0.7521, 0.4755], ["S", "4c", 0.1652, 0.7648, 0.9755], ["S", "4c", 0.2351, 0.7461, 0.1217], ["S", "4c", 0.2512, 0.7362, 0.6183]], "relaxed_in": "r²SCAN", "starting_structure": "a calculated one from the Materials Project"}, "ground_state": {"method": "r²SCAN", "program": "dft", "energy_above_hull_meV_per_atom": 8, "magnetic_order": "none"}, "notes_on_the_results": {"notes": ["We haven't compared a gradient at Hg1 and Hg2 with measurement, so the known error doesn't cover it.", "Where the asymmetry is near 1, Vzz's sign and axis say little.", "The remaining notes are on the crystal's structure and ground state.", "The ground state's band edges weren't searched for again with spin–orbit coupling, so its gap with that may be too wide."]}, "run_times": {"this_property": ["r²SCAN single point with electric field gradients (40 atoms, 54 k-points): 3.3 min on 4 vCPUs (Intel Xeon)."]}}